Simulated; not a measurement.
{"formula": "In5Sn7", "space_group": "Pmm2", "property": "electric field gradients and quadrupole couplings", "method": {"name": "r²SCAN", "program": "dft", "known_error": "In our tests on 74 crystals, 83 quadrupole couplings of various elements lay typically 10% from the measured ones, and within 25% four times in five, though small ones can be far off."}, "notes": ["Spin–orbit coupling is left out, which can move the gradients at and beside In and Sn. In our tests it moved some heavy elements' by next to nothing, and Bi's in Bi₂Se₃ by over half.", "The remaining notes are on the crystal's structure and ground state.", "r²SCAN puts grey tin, the reference for Sn, about 0.1 eV per atom too far below white tin, the metal (against the real difference in Mehl et al., arXiv:2010.07168). So a metal's formation energy can be about 0.1 eV too high for each Sn atom, as our fit to measured intermetallics also finds, with a wide scatter. That changes its energy above the hull only where elemental Sn is a competing phase."], "caution": "Some of these results are doubtful; see the notes after them.", "values": {"sites": null}, "structure": {"cell": {"a": 3.549, "b": 10.749, "c": 8.473}, "sites": [["In", "1a", 0, 0, 0], ["In", "2g", 0, 0.3398, 0.4932], ["In", "2h", 0.5, 0.1626, 0.7377], ["Sn", "1a", 0, 0, 0.4823], ["Sn", "1d", 0.5, 0.5, 0.2303], ["Sn", "1d", 0.5, 0.5, 0.7487], ["Sn", "2g", 0, 0.3298, 0.9888], ["Sn", "2h", 0.5, 0.1723, 0.2464]], "relaxed_in": "r²SCAN", "starting_structure": "a calculated one from the Alexandria database"}, "ground_state": {"method": "r²SCAN", "program": "dft", "energy_above_hull_meV_per_atom": 139, "magnetic_order": "none"}, "notes_on_the_results": {"notes": ["The gradients are for atoms at rest. Vzz is the tensor's principal value of largest size, in 10²¹ V/m², and η its asymmetry. C_Q is the size of eQVzz/h, for ¹¹⁵In, which has spin 9/2 and Q = +772 mb (Stone, IAEA, INDC(NDS)-0833, 2021). A site's number counts its element's sites in the structure's order. None is given as a value, since a gradient at In didn't settle.", "The gradient at In1 didn't settle, since its Vzz of about −2.12 changes by 0.66 on a coarser mesh of k-points.", "At In2, Vzz = −2.35 at 41° to its shortest bond (to Sn) and η = 0.16, so ¹¹⁵In has C_Q = 43.8 MHz and its highest NQR line at 7.29 MHz. A coarser mesh of k-points changes it by 10%.", "At In3, Vzz = −1.86 at 38° to its shortest bond (to Sn) and η = 0.72, so ¹¹⁵In has C_Q = 34.6 MHz and its highest NQR line at 5.52 MHz. A coarser mesh of k-points changes it by 24%.", "By Löwdin's projections, In2's p orbital along the axis of Vzz holds 0.58 electrons, and the two across it 0.55 each on average; In3's p orbital along the axis of Vzz holds 0.56 electrons, and the two across it 0.55 each on average. These counts move charge from anions to cations, so they compare only between sites with like neighbours, and to about 0.03 electron. In our tests an imbalance of under 0.2 electron followed the gradient poorly.", "Vzz at other sites: Sn1 −3.91, Sn2 −3.68, Sn3 −3.17, Sn4 −3.70, Sn5 −4.30.", "At another element's site that isn't called unsure, a coarser mesh of k-points may change the gradient by up to a quarter, or by 0.04 × 10²¹ V/m² where it is small.", "The remaining notes are on the crystal's structure and ground state.", "The crystal's relaxation moved far from the starting structure."]}, "run_times": {"this_property": ["r²SCAN single point with electric field gradients, 2 runs (12 atoms): 15 s (280 k-points) and 26 s (600 k-points) on 16 vCPUs (AMD EPYC).", "r²SCAN single point (12 atoms, 288 k-points): 26 s on 16 vCPUs (AMD EPYC).", "Together these used 18 vCPU-minutes."]}}